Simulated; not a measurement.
{"formula": "Rb2CuRhF6", "space_group": "Fm-3m", "property": "band gap", "method": {"name": "HSE06, without phonons or spin–orbit coupling, but for the values that name the coupling", "program": "dft", "known_error": "In our tests on 13 compounds of Ru, Rh or Os without moments, to which it gave under 2.3 eV, HSE06's gap was always wider than the measured one, by 0.35 eV on average."}, "notes": ["HSE06's band edges were sought on its k-mesh, at points where the ground state's bands lie at or near their edges, and where its own levels pointed to a narrower gap. So a place that symmetry doesn't fix is usually taken from those bands, and is only rough.", "Coordinates of k are in the reciprocal axes of the conventional cell."], "structure": {"cell": {"a": 8.309}, "sites": [["Rb", "8c", 0.25, 0.25, 0.25], ["Cu", "4a", 0, 0, 0], ["Rh", "4b", 0.5, 0.5, 0.5], ["F", "24e", 0.254, 0, 0]], "relaxed_in": "r²SCAN", "starting_structure": "a calculated one from the Alexandria database"}, "values": {"band_gap_eV": 1.65, "gap_type": "indirect", "valence_top_at": "L", "conduction_bottom_at": "X", "least_direct_gap_eV": 1.9, "least_direct_gap_at": "near k = (0.76, 0, 0)", "band_gap_with_spin_orbit_eV": 1.64}, "ground_state": {"method": "r²SCAN", "program": "dft", "energy_above_hull_meV_per_atom": 39, "band_gap_eV": 0.76, "magnetic_order": "none"}, "notes_on_the_results": {"notes": ["The gap with spin–orbit coupling is HSE06's, less the 0.01 eV that the coupling takes from the gap in r²SCAN on this structure."]}, "run_times": {"this_property": ["HSE06 single point with band energies (10 atoms, 5×5×5 k-mesh, bands at 6 k-points): 23 s on 16 vCPUs (Intel Xeon).", "r²SCAN+SOC single point with band energies (10 atoms, 5×5×5 k-mesh, with a search for the band edges over many further k-points): 9 s on 16 vCPUs (Intel Xeon).", "Together these used 8.5 vCPU-minutes.", "Of these, the runs added for a study of the band edges with spin–orbit coupling (methods run: r²SCAN+SOC) used 2.4 vCPU-minutes.", "A calculation may also rest on runs that weren't added for it."]}}